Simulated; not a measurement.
{"formula": "BaIr2F12", "space_group": "P-1", "property": "magnetic ordering temperature, exchange couplings and magnons", "method": {"name": "r²SCAN+rVV10 fit to collinear orders' energies, with a classical Monte Carlo", "program": "The DFT code and UppASD 6.0.2", "known_error": "On insulators in our tests, it came within a quarter of the measured ordering temperature for 8 of 17, and was mostly too high."}, "notes": ["These values belong to the calculated collinear order, which may well not be the real one, and another order would have others.", "The couplings are from the energies of collinear orders, with the relaxed crystal held. 24 runs were made, in cells of up to 30 atoms. The k-meshes have 48 to 96 points.", "The magnons are from linear spin-wave theory without anisotropy.", "The Curie–Weiss temperature is much rougher than an ordering temperature, and can have the wrong sign where couplings compete.", "A coupling's neighbours are the number of such pairs that an atom of its first site has, on average.", "With the same couplings, quantum spins S would have mean-field and Curie–Weiss temperatures (S + 1)/S times as large as these classical ones.", "The values leave out spin–orbit coupling.", "The remaining notes are on the crystal's structure and ground state.", "The ground state's two gaps alone don't show whether spin–orbit coupling has inverted the bands.", "Without a U, the gap in r²SCAN+rVV10 of a compound with moments on an open d shell can be several times too narrow.", "With spin–orbit coupling a gap in r²SCAN+rVV10 is usually too narrow, unless the bands are inverted, so it needn't be nearer the real one than the gap without.", "The magnetic orders were compared without spin–orbit coupling, which is strong on Ir, and can change which is lowest.", "r²SCAN+rVV10 can choose the wrong magnetic order, or give one to a crystal that really has none."], "caution": "The crystal's structure or ground state is in some doubt; see the notes after the results.", "structure": {"cell": {"a": 4.872, "b": 4.965, "c": 8.716, "alpha": 92.6, "beta": 102.25, "gamma": 97.04}, "sites": [["Ba", "1a", 0, 0, 0], ["Ir", "2i", 0.3129, 0.3954, 0.725], ["F", "2i", 0.0449, 0.8254, 0.3037], ["F", "2i", 0.1544, 0.6806, 0.623], ["F", "2i", 0.2247, 0.5363, 0.9135], ["F", "2i", 0.3315, 0.3725, 0.2247], ["F", "2i", 0.398, 0.239, 0.5513], ["F", "2i", 0.4619, 0.1108, 0.8519]], "relaxed_in": "r²SCAN+rVV10", "starting_structure": "a calculated one from the Open Quantum Materials Database"}, "values": {"neel_temperature_K": 7.3, "mean_field_temperature_K": 11, "curie_weiss_temperature_K": 4.3, "model_keeps_the_order": true, "magnon_bandwidth_meV": 4.7, "fastest_magnon_speed_km_per_s": 0.84, "slowest_magnon_speed_km_per_s": 0.2, "mean_spins_with_what_they_induce_μB": {"Ir": 2.0}, "chief_couplings": [{"pair": "Ir–Ir", "distance_Å": 4.67, "neighbours": 1, "spins": "opposed", "J_meV": 0.64}, {"pair": "Ir–Ir", "distance_Å": 4.77, "neighbours": 1, "spins": "opposed", "J_meV": -0.45}, {"pair": "Ir–Ir", "distance_Å": 4.77, "neighbours": 1, "spins": "opposed", "J_meV": -0.42}, {"pair": "Ir–Ir", "distance_Å": 4.87, "neighbours": 2, "spins": "parallel", "J_meV": 0.49}, {"pair": "Ir–Ir", "distance_Å": 4.96, "neighbours": 2, "spins": "parallel", "J_meV": 0.5}, {"pair": "Ir–Ir", "distance_Å": 5.54, "neighbours": 1, "spins": "opposed", "J_meV": -0.57}, {"pair": "Ir–Ir", "distance_Å": 6.12, "neighbours": 1, "spins": "opposed", "J_meV": -0.05}, {"pair": "Ir–Ir", "distance_Å": 6.32, "neighbours": 1, "spins": "opposed", "J_meV": 0.01}, {"pair": "Ir–Ir", "distance_Å": 6.44, "neighbours": 1, "spins": "opposed", "J_meV": 0.03}, {"pair": "Ir–Ir", "distance_Å": 7.26, "neighbours": 1, "spins": "opposed", "J_meV": -0.05}, {"pair": "Ir–Ir", "distance_Å": 9.04, "neighbours": 2, "spins": "parallel", "J_meV": 0.0}]}, "ground_state": {"method": "r²SCAN+rVV10", "program": "dft", "energy_above_hull_meV_per_atom": 0, "magnetic_order": "antiferromagnetic", "kind_of_order_is_decided_in_this_method": false}, "notes_on_the_results": {"notes": ["They are fitted to E = −Σ J e·e over pairs of unit vectors, so a positive J favours parallel spins. There are 13 couplings, out to 9.0 Å, which take in those of longer bonds. Of the couplings, 2 are too small to tell from none, and taken as none. The fit has no separate term for 11 bonds within that reach, the shortest at 7.29 Å, so their couplings are either missing or taken in by others. The fit misses the energies by 0.00 meV per spin, where those energies span 3.5 meV per spin.", "All of one atom's couplings add up to: Ir +2.83 meV. In such a sum each counts as positive where it favours this order. In the model, parallel spins lie 0.86 meV per spin above this order, with the structure held.", "In the model this order is stable against every small turn, so no spiral, canting or other order lies lower.", "The remaining notes are on the crystal's structure and ground state.", "The crystal's relaxation began in space group P1 with 15 atoms in the primitive cell, and ended within 0.03 Å of the higher symmetry of space group P-1.", "The magnetic order is undecided, since the lowest states are too close to rank with confidence.", "The gap depends on the order: in r²SCAN+rVV10 and on the same k-points, another state, with a net moment of 4.0 μB per formula unit, has a gap that is 0.09 eV narrower.", "By the formula's charges, its Ir has four 5d electrons, and in an octahedron spin–orbit coupling usually leaves such an ion with no moment (J = 0). So the real crystal may well have no moments on Ir, and no order of them. In our tests K₂OsBr₆ and Ba₂YIrO₆ kept their moments even with the coupling, though both are really non-magnetic (Warzanowski et al., doi:10.1103/PhysRevB.108.125120, 2023; and Hammerath et al., arXiv:1707.06027, 2017)."]}, "run_times": {"this_property": ["r²SCAN+rVV10 single point, 24 runs (spin-polarised): from 21 s (15 atoms, 96 k-points) to 43 s (30 atoms, 48 k-points) on 16 vCPUs (AMD EPYC), summing to 13 min.", "UppASD, classical Heisenberg Monte Carlo temperature scan with the model's ground state and spin waves (2 spins and 14 couplings per cell, supercells of some thousands of spins): 21 s on 16 vCPUs (AMD EPYC).", "Together these used 3.5 vCPU-hours."]}}